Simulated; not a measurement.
{"formula": "LiHg2CdF8", "space_group": "P-1", "property": "band gap", "method": {"name": "HSE06, without phonons or spin–orbit coupling", "program": "dft", "known_error": "In our tests HSE06 and r²SCAN disagreed on which magnets are half-metals, as on Co₂MnSi and Co₂FeSi, and we have no test of one spin's gap against measurement."}, "notes": ["HSE06 exaggerates a metal's splitting of the spins, and can make a half-metal of one that really has no such gap, or no moments.", "The calculation keeps the crystal's symmetry, so it could miss a gap that needs orbitals or charges to order, or atoms to pair.", "The remaining notes are on the crystal's structure and ground state.", "Without a U, r²SCAN can turn an insulating oxide or halide with moments into a metal.", "r²SCAN can give a metal moments that are too large, or that the real one lacks, and can choose the wrong order."], "caution": "The crystal's structure or ground state is in some doubt; see the notes after the results.", "structure": {"cell": {"a": 3.84, "b": 5.306, "c": 7.804, "alpha": 90.56, "beta": 90.59, "gamma": 93.9}, "sites": [["Li", "1a", 0, 0, 0], ["Hg", "2i", 0.4902, 0.4667, 0.2331], ["Cd", "1b", 0, 0, 0.5], ["F", "2i", 0.0302, 0.189, 0.215], ["F", "2i", 0.0315, 0.3097, 0.6992], ["F", "2i", 0.4738, 0.7589, 0.043], ["F", "2i", 0.4716, 0.7618, 0.5377]], "relaxed_in": "r²SCAN", "starting_structure": "a calculated one from the Alexandria database"}, "values": {"band_gap_eV": 0.0, "gap_of_one_spin_eV": 4.24, "sizes_of_the_largest_moments_within_atomic_spheres_μB": {"Hg": 0.16, "F": 0.12}}, "ground_state": {"method": "r²SCAN", "program": "dft", "energy_above_hull_meV_per_atom": 55, "band_gap_eV": 0.0, "band_gap_with_spin_orbit_eV": 0.0, "magnetic_order": "ferromagnetic", "kind_of_order_is_decided_in_this_method": false}, "notes_on_the_results": {"notes": ["The bands touch, cross or nearly do, so any gap is under 0.05 eV.", "The band edges aren't followed once the gap has closed, so how far the bands overlap or have crossed is unknown.", "It is a half-metal in HSE06: the majority spin has a gap of 4.24 eV, with the Fermi level about 0.9 eV above the gap's lower edge.", "In r²SCAN it is a half-metal too.", "The remaining notes are on the crystal's structure and ground state.", "The magnetic order is undecided, since the lowest states are too close to rank with confidence.", "The ground state's Fermi level lies about 0.3 eV below a gap of about 2.3 eV, with 1 hole between them for every 12 atoms."]}, "run_times": {"this_property": ["HSE06 single point with band energies (12 atoms, 96 k-points, bands at 13 k-points, spin-polarised): 72 s on 16 vCPUs (Intel Xeon)."]}}